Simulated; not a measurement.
{"material": "amorphous SiO₂/largely crystalline HfO₂ with an oxide layer of 50% Mg and 50% W, at 3.6×10¹⁴ cations/cm²", "family": "thinner and thicker dipole layers between amorphous silica and largely crystalline hafnia", "design": {"dopant": "Mg", "codopant": "W", "share": 50, "cations": 4}, "added_cations_1e14_per_cm2": {"Mg": 1.81, "W": 1.81}, "method": "Learned potentials made this structure. NEP89 quenched the two films, and PET-MAD relaxed them, and then, with every mass set to 25 u, melted the middle of the stack at 5000 K, held it at 3200 K for 4.5 ps, cooled it to 1400 K in 9 ps and then to 100 K, and relaxed it. r²SCAN at 500 eV (PAW, Γ point, dipole correction) then relaxed it for up to 12 steps, towards 0.12 eV/Å. Atoms tagged 0 stayed where the potentials put them, and those tagged 2 moved as one body. The undoped stacks' and crystalline oxides' values were calculated beforehand in the DFT code, with the same PAW files. A threshold shift is the vacuum step of a blank, which is the same stack with a layer of HfO₂, less this stack's. The blank's layer has as many cations as this one. What HSE06 adds to the blank is taken from a blank with eight. No cell was tested for whether bonds still join the silica to the hafnia.", "check_against_measurements": "At this dose the method failed its check. With La, Al and Y, mean shifts from the blank were 0.165 V off, where predicting no shift gives 0.166, though the three came out in the measured order. From the stack with no layer, which wasn't the check's zero, they were 0.05 V off. The measured values were interpolated or scaled from other doses, and the other elements and quantities are unchecked at this one. Measured with Mg alone, in other stacks: −0.2 V (Ritzenthaler et al., ICICDT 2015) and −0.5 V (Sato et al., VLSI Symposium 2008), both at unknown doses. No measured shift was compared for W.", "limits": "There is no silicon channel, gate metal or fixed charge, and the layer was put at the interface by hand. The potentials have no explicit long-range electrostatics. PET-MAD's energies favour large dipoles more than r²SCAN's do, so it probably exaggerates differences between layers. The slab's free faces can set its gap. The melt's height is fixed by an assumed volume for each oxide, which the added thickness mostly repeats.", "note": "This is one small glass. Its step scatters from glass to glass by 0.6 to 1.2 V, depending on the layer, so only the mean of many is a prediction. A state's shares are as the DFT code divides it among the atoms, and another division would give other shares.", "zero_of_the_shifts": "The blank only adds HfO₂ to HfO₂, which should shift nothing, yet its vacuum step lies 0.21 ± 0.05 V from that of the stack with no layer, for an unknown cause. So the zero of these shifts is unsure by about that much, and those from the blank were mostly more negative than the measured ones.", "threshold_shift_of_all_cells_V": {"mean": -0.209, "standard_error": 0.069, "cells": 128, "mean_from_the_stack_with_no_layer": 0.004}, "r2SCAN": {"vacuum_step_hafnia_less_silica_eV": -2.815, "slab_gap_eV": 2.759, "highest_filled_state_shares": {"O": 0.95, "Si": 0.04, "Hf": 0.0, "Mg": 0.01, "W": 0.0}, "lowest_empty_state_shares": {"O": 0.41, "Si": 0.02, "Hf": 0.03, "Mg": 0.0, "W": 0.54}, "threshold_shift_V": 0.569, "largest_force_left_eV_per_angstrom": 0.061, "dopants": {"Mg": {"effective_coordination_number": 3.81, "oxygen_bond_angstrom": 1.986, "share_of_its_oxygens_on_Si": 0.78, "share_of_its_oxygens_on_Hf": 0.56}, "W": {"effective_coordination_number": 4.94, "oxygen_bond_angstrom": 1.858, "share_of_its_oxygens_on_Si": 0.73, "share_of_its_oxygens_on_Hf": 0.36}}, "Si_O_Si_bridges": 38, "oxygens_on_one_Si": 20, "O_O_bonds": 0}, "structure_from_the_learned_potentials": {"cell_angstrom": [10.5, 10.5, 28.0], "elements": "O O O O Si Si O Si Si Si Si O O Si O O O O Si O O O Si O O O Si Si O Si Si Si Si O O O O Si O O O Si O Si O O O O Si O O O O O O Si Si O Si O O O O O Si O O O O Si O O Hf O O O O O O O O O O O O O O Hf O Hf O Hf O O Hf O O O O O Hf Hf O Hf O O O O O Hf O Hf Hf Hf O Hf O Hf O Hf O O O O O O Hf Hf Hf O Hf O O O Hf Hf Hf O O O O Hf Hf O O O Mg O O O O O O W W Mg", "tags": "111001101011111101001001001001000101011101111011100000110100111010100101112111121122211222112212121121212222222112221212121211122212112121121112111111111111", "positions_angstrom": [[10.146, 4.941, 9.001], [9.259, 8.623, 14.621], [5.276, 5.889, 13.319], [1.158, 9.436, 7.373], [10.282, 9.322, 8.179], [7.928, 7.677, 14.595], [5.339, 10.21, 16.551], [3.871, 9.848, 6.687], [3.001, 2.494, 13.404], [7.702, 5.45, 6.639], [3.564, 0.277, 9.624], [3.277, 7.813, 12.8], [1.079, 5.26, 11.234], [9.881, 8.831, 16.081], [0.385, 2.363, 18.177], [6.309, 2.651, 15.332], [6.388, 6.367, 6.44], [10.35, 0.942, 11.362], [8.786, 3.986, 9.032], [4.925, 8.612, 6.517], [9.019, 8.84, 11.568], [4.45, 1.598, 9.009], [5.206, 7.167, 7.2], [3.217, 4.105, 16.896], [5.641, 7.363, 8.765], [8.546, 9.056, 5.599], [3.847, 6.314, 12.567], [4.771, 2.083, 7.496], [7.656, 3.997, 5.904], [1.003, 4.596, 9.738], [1.164, 9.407, 5.761], [3.706, 4.853, 8.095], [9.131, 0.048, 6.002], [4.996, 4.941, 9.174], [3.899, 6.18, 7.16], [8.254, 3.536, 10.415], [9.299, 10.493, 7.632], [8.179, 7.374, 11.681], [8.727, 8.193, 17.129], [9.878, 3.787, 12.867], [9.624, 7.906, 7.719], [10.397, 9.716, 11.276], [4.358, 6.397, 11.044], [7.435, 1.759, 14.387], [3.811, 10.086, 11.09], [0.422, 7.996, 5.353], [2.051, 0.859, 9.868], [6.996, 6.753, 10.736], [5.576, 6.296, 9.964], [3.931, 3.467, 7.264], [6.352, 2.299, 7.363], [4.395, 0.877, 6.452], [0.125, 0.099, 5.296], [2.744, 9.601, 5.502], [10.39, 10.326, 16.456], [1.258, 1.799, 10.868], [9.46, 7.758, 6.083], [7.414, 7.553, 13.107], [7.792, 2.586, 6.71], [8.871, 6.288, 5.863], [6.708, 8.389, 15.469], [5.565, 9.649, 18.997], [7.086, 0.211, 14.712], [8.246, 1.367, 5.72], [5.818, 9.774, 15.047], [8.867, 2.793, 7.921], [0.756, 3.006, 9.965], [2.251, 5.004, 8.794], [7.91, 5.144, 8.244], [10.451, 5.266, 12.406], [3.472, 9.816, 8.275], [0.132, 9.364, 9.732], [7.239, 2.613, 17.312], [3.317, 7.965, 16.897], [1.48, 9.489, 22.702], [2.844, 5.336, 13.293], [0.235, 5.715, 13.972], [0.468, 4.184, 16.248], [5.716, 5.254, 15.817], [6.723, 5.991, 22.704], [3.036, 9.473, 18.958], [7.445, 4.442, 13.803], [1.795, 7.739, 20.885], [9.538, 9.494, 22.652], [9.535, 5.998, 22.659], [6.156, 7.438, 17.907], [5.517, 2.161, 18.174], [5.576, 0.741, 22.273], [4.325, 4.248, 20.692], [8.167, 5.994, 21.182], [6.268, 4.48, 18.121], [4.3, 7.815, 18.58], [4.325, 0.741, 20.686], [7.051, 4.243, 20.889], [7.267, 5.954, 17.227], [7.05, 0.742, 20.888], [3.593, 5.967, 19.024], [4.281, 6.001, 22.65], [8.486, 6.055, 18.905], [8.28, 6.267, 15.372], [5.579, 4.243, 22.276], [4.237, 0.681, 18.508], [7.049, 7.743, 20.891], [4.333, 4.12, 18.556], [1.798, 0.741, 20.884], [9.577, 0.742, 20.698], [9.537, 2.492, 22.653], [6.724, 9.493, 22.704], [1.796, 4.245, 20.879], [2.913, 9.49, 21.168], [4.282, 9.494, 22.641], [9.698, 0.593, 18.507], [1.97, 9.37, 16.99], [0.333, 0.741, 22.279], [9.576, 4.245, 20.699], [5.575, 7.742, 22.277], [7.959, 0.701, 17.343], [0.333, 4.242, 22.28], [0.534, 5.858, 18.699], [0.33, 7.74, 22.283], [0.493, 9.444, 18.699], [1.479, 5.987, 22.703], [8.406, 9.525, 19.148], [1.48, 2.494, 22.696], [2.218, 9.434, 14.719], [2.736, 0.803, 16.995], [1.907, 2.679, 16.772], [2.916, 5.992, 21.171], [8.165, 9.493, 21.18], [4.282, 2.493, 22.64], [9.929, 4.221, 18.508], [6.724, 2.492, 22.7], [2.093, 2.543, 12.054], [4.791, 9.472, 13.899], [8.167, 2.492, 21.179], [10.088, 7.584, 18.689], [2.914, 2.494, 21.166], [3.12, 2.476, 19.024], [8.53, 4.26, 16.945], [9.578, 7.739, 20.698], [8.468, 2.578, 19.012], [9.384, 4.343, 14.895], [6.98, 9.386, 17.662], [4.325, 7.741, 20.688], [4.47, 3.257, 13.458], [7.411, 1.914, 12.842], [1.874, 5.047, 14.9], [1.225, 9.501, 12.209], [8.76, 2.374, 15.162], [2.146, 2.931, 14.717], [9.318, 6.257, 11.817], [3.273, 0.914, 13.452], [0.574, 7.846, 16.59], [5.757, 4.4, 14.263], [2.981, 9.601, 13.097], [8.844, 2.464, 11.787]]}, "structure_after_r2SCAN": {"cell_angstrom": [10.5, 10.5, 28.0], "elements": "O O O O Si Si O Si Si Si Si O O Si O O O O Si O O O Si O O O Si Si O Si Si Si Si O O O O Si O O O Si O Si O O O O Si O O O O O O Si Si O Si O O O O O Si O O O O Si O O Hf O O O O O O O O O O O O O O Hf O Hf O Hf O O Hf O O O O O Hf Hf O Hf O O O O O Hf O Hf Hf Hf O Hf O Hf O Hf O O O O O O Hf Hf Hf O Hf O O O Hf Hf Hf O O O O Hf Hf O O O Mg O O O O O O W W Mg", "tags": "111001101011111101001001001001000101011101111011100000110100111010100101112111121122211222112212121121212222222112221212121211122212112121121112111111111111", "positions_angstrom": [[10.141, 4.945, 9.035], [9.308, 8.443, 14.417], [5.374, 5.746, 13.224], [1.158, 9.436, 7.373], [10.282, 9.322, 8.179], [7.953, 7.529, 14.431], [5.383, 10.082, 16.379], [3.871, 9.848, 6.687], [3.025, 2.377, 13.332], [7.702, 5.45, 6.639], [3.558, 0.287, 9.583], [3.341, 7.722, 12.684], [1.167, 5.215, 11.22], [9.953, 8.65, 15.863], [0.46, 2.148, 18.031], [6.393, 2.458, 15.178], [6.388, 6.367, 6.44], [10.366, 0.886, 11.34], [8.786, 3.986, 9.032], [4.925, 8.612, 6.517], [9.047, 8.762, 11.491], [4.45, 1.598, 9.009], [5.206, 7.167, 7.2], [3.256, 4.011, 16.706], [5.641, 7.363, 8.765], [8.546, 9.056, 5.599], [3.93, 6.215, 12.526], [4.771, 2.083, 7.496], [7.656, 3.997, 5.904], [1.012, 4.57, 9.724], [1.164, 9.407, 5.761], [3.706, 4.853, 8.095], [9.131, 0.048, 6.002], [5.035, 4.9, 9.12], [3.899, 6.18, 7.16], [8.222, 3.553, 10.407], [9.299, 10.493, 7.632], [8.236, 7.283, 11.585], [8.803, 8.011, 16.91], [9.943, 3.685, 12.741], [9.624, 7.906, 7.719], [10.411, 9.661, 11.246], [4.449, 6.315, 11.009], [7.52, 1.579, 14.223], [3.776, 10.061, 11.068], [0.422, 7.996, 5.353], [2.048, 0.846, 9.819], [7.107, 6.62, 10.617], [5.647, 6.232, 9.905], [3.931, 3.467, 7.264], [6.352, 2.299, 7.363], [4.395, 0.877, 6.452], [0.125, 0.099, 5.296], [2.744, 9.601, 5.502], [10.444, 10.146, 16.249], [1.245, 1.761, 10.828], [9.46, 7.758, 6.083], [7.389, 7.476, 12.96], [7.792, 2.586, 6.71], [8.871, 6.288, 5.863], [6.745, 8.247, 15.325], [5.66, 9.475, 18.795], [7.188, 0.034, 14.584], [8.246, 1.367, 5.72], [5.882, 9.642, 14.876], [8.867, 2.793, 7.921], [0.726, 2.979, 9.95], [2.251, 5.004, 8.794], [7.91, 5.144, 8.244], [10.532, 5.184, 12.372], [3.472, 9.816, 8.275], [0.181, 9.345, 9.713], [7.298, 2.44, 17.153], [3.415, 7.75, 16.663], [1.587, 9.308, 22.478], [2.94, 5.274, 13.318], [0.337, 5.538, 13.956], [0.502, 4.01, 16.226], [5.771, 5.037, 15.687], [6.829, 5.809, 22.48], [3.136, 9.289, 18.735], [7.528, 4.248, 13.661], [1.901, 7.557, 20.661], [9.644, 9.312, 22.428], [9.641, 5.817, 22.435], [6.236, 7.266, 17.726], [5.566, 2.014, 17.988], [5.682, 0.56, 22.049], [4.432, 4.067, 20.468], [8.274, 5.813, 20.958], [6.35, 4.322, 17.979], [4.379, 7.634, 18.358], [4.431, 0.56, 20.462], [7.157, 4.062, 20.665], [7.329, 5.784, 17.043], [7.156, 0.561, 20.664], [3.67, 5.798, 18.826], [4.387, 5.82, 22.426], [8.58, 5.873, 18.692], [8.3, 6.111, 15.181], [5.686, 4.061, 22.052], [4.328, 0.484, 18.264], [7.156, 7.562, 20.667], [4.413, 3.956, 18.337], [1.905, 0.56, 20.66], [9.684, 0.561, 20.474], [9.643, 2.311, 22.429], [6.83, 9.312, 22.48], [1.902, 4.064, 20.655], [3.019, 9.309, 20.944], [4.388, 9.312, 22.417], [9.814, 0.397, 18.28], [2.087, 9.179, 16.684], [0.439, 0.559, 22.055], [9.683, 4.064, 20.475], [5.681, 7.561, 22.053], [8.033, 0.536, 17.177], [0.44, 4.06, 22.056], [0.616, 5.701, 18.506], [0.437, 7.558, 22.059], [0.589, 9.267, 18.484], [1.586, 5.806, 22.479], [8.51, 9.311, 18.93], [1.586, 2.313, 22.472], [2.284, 9.293, 14.591], [2.814, 0.627, 16.791], [1.999, 2.5, 16.674], [3.022, 5.811, 20.947], [8.272, 9.311, 20.956], [4.389, 2.312, 22.416], [10.011, 4.061, 18.261], [6.83, 2.311, 22.476], [2.128, 2.474, 11.989], [4.863, 9.388, 13.716], [8.274, 2.311, 20.955], [10.174, 7.424, 18.47], [3.021, 2.313, 20.942], [3.177, 2.313, 18.774], [8.558, 4.083, 16.735], [9.684, 7.558, 20.474], [8.547, 2.432, 18.81], [9.462, 4.158, 14.762], [7.065, 9.221, 17.46], [4.431, 7.56, 20.464], [4.506, 3.113, 13.351], [7.426, 1.721, 12.68], [2.001, 4.956, 14.956], [1.258, 9.429, 12.149], [8.867, 2.181, 14.959], [2.159, 2.806, 14.634], [9.397, 6.21, 11.856], [3.294, 0.803, 13.41], [0.653, 7.668, 16.368], [5.837, 4.223, 14.114], [3.044, 9.511, 12.93], [8.849, 2.384, 11.676]]}, "run_times": ["melt and quench of 2 cells with the learned potential PET-MAD, 64 runs (156 atoms): 2,168 to 6,032 s each on 4 vCPUs (AMD EPYC, Intel Xeon).", "r²SCAN relaxation, 128 runs (156 atoms): 76 to 901 s each on 16 vCPUs (AMD EPYC, Intel Xeon).", "HSE06 single point, 4 runs (156 atoms): 387 to 695 s each on 16 vCPUs (AMD EPYC)."]}